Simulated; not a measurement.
{"fragment": "CO", "formula": "CO", "face": "CoAl(110)", "about": "Part of a network of reactions for the thermal atomic layer deposition of CoAl on itself. The slab was cut from the crystal at rev-vdW-DF2's lattice (a = 2.839 Å), and is 6.2 Å thick, with its lowest 50% of atoms held and Al and Co outermost. It's the face that NiAl and RhAl have lowest in rev-vdW-DF2, and its surface energy is 5% above that of CoAl's own lowest, (210), at the middle of the film's range of chemical potentials. In rev-vdW-DF2's tests of this slab with Cl, CO and an adatom, a finer k-mesh than the energies' moved an energy of adsorption by up to 0.02 eV (0.8%), a wider cell (where the site was the same) by 0.006 eV (0.3%), and more held layers by 0.04 eV (1.9%), where the percentages are of those energies' mean size. The clean slab has no moment in rev-vdW-DF2, but r²SCAN+rVV10 has a magnetic state that is 41 meV an atom lower, which isn't used.", "method": "Plane-wave PAW DFT. rev-vdW-DF2 made the structures and vibrations, from starts that learned potentials proposed, and r²SCAN+rVV10, optB88-vdW and RPBE are single points on those structures. optB88-vdW is close kin to rev-vdW-DF2, so their agreement shows little, and RPBE has no dispersion, so it binds large fragments too weakly. A star marks what is adsorbed. Each fragment is alone in its cell on a clean face, where a film that grows is crowded and rough. Energies are electronic, with no zero-point energy unless they say so. The slab is Al32Co32, with its lowest 32 atoms held, in a cell of 0.91 nm² by 22.5 Å, with a dipole correction. Its k-mesh is 2×2 shifted for structures and 3×3 shifted for energies, which are extrapolated from a Gaussian smearing of 0.2 eV. Each energy had a search for lower electronic states. rev-vdW-DF2's also tested for a magnet, and the other methods have spin only where it found one. Free molecules and solids were relaxed in rev-vdW-DF2 too, in cells and meshes of their own, and each method has one cutoff for them and the slab. Atoms count as bonded within 1.22 times the sum of their covalent radii plus 0.1 Å, and hollows of different stacking aren't told apart. Wavenumbers are with the slab held still, so by the reduced mass the stretch of a bond to one of its atoms is too low, by up to about half where that atom is much the lighter.", "search": "The learned potential PET-MAD relaxed 40 starts, which were made by docking it at random sites. It then tried 16 changes to the lowest. Another learned potential relaxed 48 more starts. DFT relaxed 2 of the proposed structures.", "known_errors": ["Against 9 binding energies of H, O and small molecules on Ru, Rh and Ir, derived from measurements, the mean absolute error was 0.33 eV (29% of the mean size) in rev-vdW-DF2, 0.49 (43%) in r²SCAN+rVV10, 0.33 (29%) in optB88-vdW and 0.29 (25%) in RPBE. In rev-vdW-DF2, all of them were too strong. RPBE's error is mostly that of NH₃ and two alkanes, which it binds too weakly or not at all. In rev-vdW-DF2, 7 differences between them of over 0.2 eV (0.61 on average) were 25% off, and 100% had the right sign. So rev-vdW-DF2 missed our pass mark (0.2 eV and 25%, with differences under 50% off and 85% right in sign). Trends between faces are barely tested. No measured case had a halogen, a precursor or a large ligand, or was on Mo or a compound.", "A random 75 early fragments were searched again, about three times as hard and from another seed. In rev-vdW-DF2 that found a state over 0.1 eV lower (3% of a mean formation energy) in 6 of them, by at most 0.8 eV. The larger ones among them had had about 50 to 65 starts on PET-MAD, where later ones have 112."], "adsorption_energy_eV": {"reaction": "CO(g) → CO*", "rev-vdW-DF2": -2.3, "r²SCAN+rVV10": -2.53, "optB88-vdW": -2.23, "RPBE": -1.9, "range": "0.63 eV, 28% of their mean size (0.30 eV without RPBE)", "signs": "agree"}, "formation_energy_eV": {"reaction": "CH4(g) + H2O(g) → CO* + 3 H2(g)", "rev-vdW-DF2": 0.45, "r²SCAN+rVV10": 0.54, "optB88-vdW": 0.4, "RPBE": 0.82, "range": "0.42 eV, 76% of their mean size (0.14 eV without RPBE)", "signs": "agree"}, "desorption": {"about": "Whole, by detailed balance with an ideal gas, assuming that every collision sticks with no barrier, on 15 sites a nm². It may react sooner. The adsorbate's atoms vibrate harmonically on a rigid slab, with imaginary modes and those under 50 cm⁻¹ raised to that, which understates the entropy of what is loosely bound.", "°C": [200, 300, 400], "rev-vdW-DF2_zero_point_change_on_adsorbing_eV": 0.08, "free_energy_of_adsorption_at_10_Pa_eV": {"rev-vdW-DF2": [-1.13, -0.9, -0.67], "r²SCAN+rVV10": [-1.36, -1.13, -0.9], "optB88-vdW": [-1.06, -0.83, -0.6], "RPBE": [-0.73, -0.5, -0.27]}, "log10_rate_constant_per_s": {"rev-vdW-DF2": [-7.9, -3.8, -0.9], "r²SCAN+rVV10": [-10.3, -5.8, -2.6], "optB88-vdW": [-7.1, -3.2, -0.4], "RPBE": [-3.6, -0.3, 2.1], "range": [6.7, 5.5, 4.7], "range_without_RPBE": [3.2, 2.6, 2.2]}}, "in_rev-vdW-DF2": {"bonded": "C to 1 Co", "bonds_to_the_slab_Å": {"C1–Co(s)": [1.73]}, "own_bonds_Å": {"C1–O2": 1.16}, "bader_charge_e": -0.33, "bader_charges_e": {"C1": 0.79, "O2": -1.12}, "work_function_eV": {"clean": 5.0, "with_it": 5.23}, "d_band_centre_of_the_bonded_atoms_when_clean_eV": -0.72, "largest_move_of_a_slab_atom_Å": 0.15, "wavenumbers_cm-1": "56 67 432 437 455 1956", "poses_and_their_eV_above_it_on_the_structures_mesh": [["C to 1 Co", 0.0], ["C to 2 Al and 2 Co", 0.18]], "structure_Å": "C1 0.00 0.00 1.68; O2 0.02 0.02 2.84; Co(s) -0.02 -0.03 -0.05"}, "run_times": ["a search for a fragment's poses with the learned potential PET-MAD (66 atoms): 121 s on 16 vCPUs (AMD EPYC).", "relaxations with a learned potential, and not DFT (66 atoms): 6 s on one shared H100.", "rev-vdW-DF2 relaxation of a slab, 3 runs (64 to 66 atoms): 17 to 174 s each on 16 vCPUs (AMD EPYC).", "rev-vdW-DF2 single point on a slab, with a search for lower electronic states, 3 runs (64 to 66 atoms): 11 to 310 s each on 16 vCPUs (AMD EPYC).", "r²SCAN+rVV10 single point on a slab, with a search for lower electronic states, 2 runs (64 to 66 atoms): 62 to 91 s each on 16 vCPUs (AMD EPYC).", "optB88-vdW single point on a slab, with a search for lower electronic states, 2 runs (64 to 66 atoms): 23 to 36 s each on 16 vCPUs (AMD EPYC, Intel Xeon).", "RPBE single point on a slab, with a search for lower electronic states, 2 runs (64 to 66 atoms): 15 to 31 s each on 16 vCPUs (AMD EPYC).", "rev-vdW-DF2 force constants of an adsorbate by finite differences in the DFT code (66 atoms): 153 s on 16 vCPUs (AMD EPYC)."]}